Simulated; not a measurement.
{"formula": "Nd2CuO4", "space_group": "I4/mmm", "property": "the optical frequencies, with the atoms that move in each", "method": {"name": "lattice dynamics at Γ, starting from the crystal as relaxed in HSEsol", "program": "our DFT code", "run_in": "HSEsol", "as_run": ["Our DFT code calculated the vibrations at Γ by perturbation theory in HSEsol, for the relaxed crystal, in its magnetic order and averaged over that order's domains. The force constants come from a coarser k-mesh than usual, on which soft polar vibrations come out too soft."], "in_general": "The harmonic frequencies at the zone centre of the primitive cell are calculated in the ground state's own method and magnetic order, for a metal or an insulator. They leave out the longitudinal shift, anharmonicity and the rest of the zone, so they can't show that a crystal is stable. Against 15 or more crystals' measurements, r²SCAN's and HSE06's highest frequency was typically 2 or 3% off, more if soft. Our DFT code gives the force constants, or VASP the forces on displaced atoms, from which our own scripts take them. The scripts impose the crystal's symmetry and the acoustic sum rule, and find the modes.", "caveats": ["Our PAW files hold the 4f electrons of Nd in the core, as those of a trivalent ion, so its 4f moments and levels are left out unless a method treats that shell by name."]}, "notes": ["Our DFT code calculated the vibrations at Γ by perturbation theory in HSEsol, for the relaxed crystal, in its magnetic order and averaged over that order's domains. The force constants come from a coarser k-mesh than usual, on which soft polar vibrations come out too soft."], "structure": {"cell": {"a": 3.914, "c": 12.117}, "sites": [["Nd", "4e", 0, 0, 0.3514], ["Cu", "2a", 0, 0, 0], ["O", "4c", 0, 0.5, 0], ["O", "4d", 0, 0.5, 0.25]], "relaxed_in": "HSEsol", "starting_structure": "a measured one from the Crystallography Open Database"}, "values": {"lowest_optical_vibration_at_Γ_in_cm⁻¹": 129, "highest_vibration_at_Γ_without_the_longitudinal_shift_in_cm⁻¹": 531}, "notes_on_the_results": {"notes": ["Optical vibrations at Γ in cm⁻¹, each with the element that has the largest share of its kinetic energy: 129 (×2, 53% Cu), 129 (×2, 99% Nd), 140 (75% Cu), 238 (100% Nd), 285 (100% O), 286 (83% O), 308 (×2, 80% O), 361 (100% O), 380 (×2, 89% O), 515 (×2, 90% O), 527 (×2, 99% O), 531 (97% O). In a polar crystal these are the transverse frequencies.", "Each element's frequency in cm⁻¹, if one of its atoms moved in every primitive cell, all in step, with the other atoms held, as a root mean square over sites and directions: Nd 155, Cu 216 and O 408. That leaves out the forces between an atom and its own copies, the nearest 3.9 Å away, so an atom that moved alone could be far faster. The root mean square of all the frequencies at Γ, with the three acoustic ones as zero, is 330 cm⁻¹."]}, "run_times": {"this_calculation": ["Our DFT code, HSEsol DFPT Γ-point phonons with their ground state (14 atoms, 3×3×3 k-mesh, spin-polarised): 26 min on 16 vCPUs (Intel Xeon)."]}}